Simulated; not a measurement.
{"material": "amorphous Sr₀.₈Al₀.₂O₁.₁ on 4H-SiC", "family": "amorphous insulators on GaN and silicon carbide", "design": {"channel": "4H-SiC", "host": "Sr", "guest": "Al", "share": 0.2, "nitrogen": 0}, "what": "band alignment of amorphous Sr₀.₈Al₀.₂O₁.₁ on 4H-SiC(0001)", "method": "The line-up is the mean of 10 stacks in r²SCAN, and the insulator's edges are the median of 6 vibrating cells in dielectric-dependent PBE0. All were quenched with the learned potential PET-MAD. The channel's edges are HSE06's, with spin–orbit coupling. The code is our DFT code, but for the channel's lattice and spin–orbit shift and the permittivity, which are VASP's. The interfaces are abrupt, with no interlayer. A stack has a gap if r²SCAN gives it over 0.3 eV at its one k-point. The others are averaged in, and the barriers are unsound if they are the majority. VASP is version 6.6.1, in our patched build r9 for the channel, and our patched build r10 for the permittivity. Stacks and cells of the glass are tested by their structures, with limits of our own, and those that fail are left out of the means. A stack fails if no chain of bonds leads through its insulator, if it holds a molecule of N₂, or if it partly crystallised. A cell of the glass fails for either of the last two reasons, and also counts as partly crystallised if neighbouring cations' bond-order vectors q₆ overlap by over 0.5 on average. One with a bond between two anions is also run in r²SCAN on 2×2×2 k-points, and fails unless it has a gap of at least 0.5 eV there. Any that fail several tests are counted under only one. The method's own check against measurements was made without these tests. PET-MAD gives forces in two ways, as the gradient of its energy and by a quicker direct prediction, which needn't agree with it. The glass alone was quenched with the gradient. The stacks, and the glasses in the method's own check against measurements, were quenched with the direct forces. On average, the middles of the stacks' films are 81% as dense as the glass. The optical permittivity is from r²SCAN in VASP.", "check_against_measurements": {"summary": "Barriers for holes were compared with 18 photoemission values from three groups, mostly of simple oxides on GaN. A change of insulator within one group's values was 0.63 eV off, against 1.03 eV for predicting no change, but among the metal oxides alone it was hardly better than predicting no change. Barriers for electrons failed the same check (1.6 eV off, no better than no change), and oxynitrides, the interface's own dipole and the other properties are unchecked.", "properties": {"barrier for holes": {"bar": "missed, with an error in a change of 0.63 eV, where 0.5 was allowed and predicting no change gives 1.03", "least_change_taken_as_resolved": "0.65 eV"}}, "failed": {"barrier for electrons": "an error in a change of 1.63 eV, against a bar of 0.50 and 1.60 for predicting no change"}}, "known_limit": "Against 12 measured cases on GaN and SiC, ten of this method's conduction edges were within about 0.8 eV, as often high as low. MgO's was about 3 eV too low, and that of an oxide of Al and Ti 1.5 eV too high. So a change in the barrier for electrons between insulators was no better than predicting none.", "caveats": ["By our own rule, a cell is partly crystallised if its cations' strongest Bragg peak is over half a perfect crystal's. Glassy ones have 0.15 to 0.4 of it, and some lie between.", "The hybrid's gaps of these glasses can miss those of real films by about 2 eV either way. Silica's is 9.9 eV against a measured 8.9 (Afanas'ev and Stesmans, 2000), and MgO's barriers on GaN are 2.3 eV for holes and 0.1 for electrons, against a measured 1.2 and 2.8 (Supardan and colleagues, 2019)."], "percent_of_stacks_with_a_gap": 90.0, "channel_gap_ev": 3.137, "values": {"electron_barrier_ev": -0.041, "hole_barrier_ev": 2.029, "insulator_gap_ev": 5.125, "density_g_cm3": 4.175, "optical_permittivity": 3.142}, "standard_errors_of_sampling": {"electron_barrier_ev": 0.206, "hole_barrier_ev": 0.213, "insulator_gap_ev": 0.072, "density_g_cm3": 0.022, "optical_permittivity": 0.014}, "tests_of_the_structures": {"stacks": {"calculated": 10, "passed": 10}, "cells_of_the_glass": {"calculated": 6, "passed": 6}}, "definitions": "The barrier for holes is the channel's valence edge less the insulator's, and that for electrons is the insulator's conduction edge less the channel's. By our own rule, the glass's valence edge passes over one filled level for every 20 anions, which in oxides usually puts it 0.2 to 0.7 eV under the highest, and with nitrogen can put it further. Its conduction edge passes over up to as many empty levels that are spread over fewer than ten atoms.", "run_times": ["r²SCAN and HSE06 on the channel's crystal in our DFT code (8 atoms): 8 s on 16 vCPUs (Intel Xeon).", "melt and quench of the insulator on the channel with PET-MAD, 10 runs (285 atoms): 1,040 to 2,829 s each on 16 vCPUs (AMD EPYC).", "r²SCAN relaxation of the stack in our DFT code, 10 runs (381 atoms): 298 to 1,256 s each on 16 vCPUs (Intel Xeon).", "melt, quench and vibrations of the glass with PET-MAD, on its energy's gradient, 6 runs (105 atoms): 1,636 to 2,085 s each on 4 vCPUs (Intel Xeon).", "r²SCAN relaxation of the glass in our DFT code, 6 runs (105 atoms): 107 to 632 s each on 16 vCPUs (AMD EPYC, Intel Xeon).", "levels of the glass in our DFT code, once with HSE06 and twice with dielectric-dependent PBE0, 6 runs (105 atoms): 233 to 702 s each on 16 vCPUs (AMD EPYC, Intel Xeon)."]}